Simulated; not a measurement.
{"formula": "LaRhGe2", "space_group": "Cmcm", "property": "phonon-limited electrical resistivity", "method": {"name": "Harmonic phonons and their coupling to the electrons by linear response in r²SCAN, without spin–orbit coupling, and then the Boltzmann equation, whose result our own script scales to the converged plasma energy", "program": "dft", "known_error": "In our tests it gave 0.35 to 1.6 times the measured resistivities of 37 compounds, and typically 0.85 times."}, "notes": ["The mesh of phonons stands for a supercell 13 Å wide. The electrons' smearing of 0.4 eV, with which the phonons were calculated, can hide a weak charge-density wave. For the sums over the Fermi surface, the phonons and their coupling were interpolated onto a much denser mesh.", "The resistivity that is given without an axis is the inverse of the conductivity's mean over directions, the mean free path is a mean too, and the plasma energy a root mean square.", "In our tests on 20 superconductors, λ in r²SCAN was typically 1.5 times the value inferred from experiment."], "caution": "The crystal's structure or ground state is in some doubt; see the notes after the results.", "values": {"resistivity_300K_microohm_cm": 31, "resistivity_by_axis_300K_microohm_cm": {"a": 26, "b": 100, "c": 21}, "resistivity_rise_300K_percent_per_K": 0.35, "resistivity_77K_microohm_cm": 5.8, "resistivity_of_8nm_wire_along_best_of_three_axes_300K_microohm_cm": 29, "current_weighted_mean_free_path_300K_nm": 5.0, "drude_lifetime_300K_fs": 7.4, "electronic_thermal_conductivity_by_wiedemann_franz_300K_W_per_m_K": 24, "plasma_energy_eV": 4.6, "plasma_energy_by_axis_eV": {"a": 5.1, "b": 2.6, "c": 5.6}, "root_mean_square_fermi_speed_1e6_m_per_s": 0.62, "states_of_both_spins_at_fermi_level_per_eV_per_atom": 0.43, "electron_phonon_coupling_lambda": 0.58, "transport_electron_phonon_coupling": 0.56, "phonon_energy_below_which_half_of_the_transport_coupling_lies_meV": 12, "phonon_energy_below_which_half_of_the_resistivity_at_77K_lies_meV": 11}, "structure": {"cell": {"a": 4.403, "b": 17.262, "c": 4.356}, "sites": [["La", "4c", 0, 0.1083, 0.25], ["Rh", "4c", 0, 0.3189, 0.25], ["Ge", "4c", 0, 0.4586, 0.25], ["Ge", "4c", 0, 0.7499, 0.25]], "relaxed_in": "r²SCAN", "starting_structure": "a calculated one from the Materials Project"}, "ground_state": {"method": "r²SCAN", "program": "dft", "energy_above_hull_meV_per_atom": 0, "magnetic_order": "none"}, "notes_on_the_results": {"notes": ["In μΩ cm, the resistivity is 1207 times the transport coupling, λ_tr, over the square of the plasma energy in eV, times 0.97 for how fully 300 K excites the phonons, and times 0.99 for the rest: the current favours the states that scatter least, and the bands change within kT of the Fermi level. The rise with temperature and the value at 77 K are by Ziman's formula, which at 77 K lay 10 to 80% above the full Boltzmann equation in our tests.", "The wire is a square one along c, the best of three directions at right angles, whose walls scatter every electron diffusely. Wires in other directions may differ: in our two tests on cubic metals, they gave up to 7% more in NiAl, and about twice as much in ReO₃.", "The mean free path isn't scaled to the converged plasma energy, and its convergence with the mesh for the Fermi surface wasn't checked. With an eighth of the points on the mesh for the Fermi surface, the resistivity comes out 6% higher, and changes by up to 6% along single directions, and the wire's differs by 8%. That is usually mostly the coarser mesh's own error, and no error bar. The full mesh's density of states is within 3% of the converged one. The phonons' own mesh wasn't refined. The phonons were calculated directly at none of the wavevectors that would double the primitive cell, so an instability there could be missed.", "The remaining notes are on the crystal's structure and ground state.", "Learned potentials relaxed some other structures of this formula and put them higher, and DFT didn't calculate them, so one may still be lower."]}, "run_times": {"this_property": ["r²SCAN single point, 2 runs (8 atoms): 10 s (64 k-points) and 27 s (512 k-points) on 4 vCPUs (AMD EPYC).", "r²SCAN relaxation (8 atoms, 280 k-points, 4 steps): 11 s on 16 vCPUs (AMD EPYC).", "r²SCAN DFPT electron–phonon coupling with its ground state, Boltzmann resistivity and Eliashberg equations (8 atoms, 405 k-points, 15-point q-mesh, 7,680-point fine k- and q-mesh): 1.9 h on 60 vCPUs (Intel Xeon).", "Together these used 114 vCPU-hours."]}}